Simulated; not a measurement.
{"material": "ScAu on GaN(0001)", "family": "contacts to nitride semiconductors", "design": {"semiconductor": "GaN", "face": "(0001)", "contact": "ScAu"}, "name": "ScAu on GaN(0001)", "semiconductor": "GaN", "semiconductor_face": "(0001)", "contact": "ScAu", "contact_structure": "relaxed from COD 1510291", "contact_space_group": "Pm-3m", "spin": "none, so any magnetic order is left out", "terminating_element": null, "segregated_element": null, "method": "Periodic cells of alternating semiconductor and contact, each with two interfaces and its own orientation of the contact, which takes the strain. The learned potential PET-MAD chose each cell's endings and arrangement. Our DFT code then relaxed all but the semiconductor's middle in r²SCAN (PAW, 480 eV). A barrier joins r²SCAN's Fermi level to the bulk's HSE06 band edges through the electrostatic potential in that middle, with spin–orbit coupling in the valence edge. It is the named face's, and the interface energy is the mean of that face's and the opposite one's. The interface energy is against the bulk semiconductor and the strained contact, whose strain energy is the learned potential's, at the chemical potentials given, which are in the middle of any range that is left free, and against the pure element for any added atoms. That with no reservoir has each cell at the potentials that favour it least, of those that the two crystals allow. A relaxation has settled once its forces are under 0.12 eV/Å and the next step promises under 0.03 eV, or once they are under 0.35 eV/Å and two steps have gained under 0.03 eV.", "check_against_measurements": {"summary": "This method failed its comparison with measurements on such contacts. Against published electron barriers of 13 contacts on GaN and AlN, it was 1.16 eV off (root mean square), though studies of n-type and p-type layers differ by more than that among themselves. Within one study, the difference between two contacts was 1.00 eV off, which is worse than the 0.42 eV of predicting none. AlGaN₂, BN, most compounds and interface energies are unchecked. That comparison came before the search was made to favour stoichiometric faces, and a rerun of most of its cases was still worse than predicting none. The calculated gaps of GaN and AlN are 3.15 and 5.61 eV, against a measured 3.43 (Liu et al., MRS Proceedings) and 6.02 (Physical Review B 82, 075208, 2010). So these values are this method's, and aren't known to be a real contact's.", "properties": {}}, "notes": ["on this polar face the barrier is rough, as the potential's slope in the semiconductor's middle is followed in a straight line to the face", "every interface is clean and at 0 K; the search lets the outer 3 to 4 Å of each crystal mix, which for a reactive metal can take up most or all of the contact, as that may be only 11 Å thick", "the search is short and can miss the lowest arrangement, and the barriers have no image lowering or band bending", "the k-mesh is shifted to leave out the zone's centre, so states at a band's very edge aren't sampled; a negative barrier means that the Fermi level lies in the band, and its size is rough", "VASP supplied the band edges' small steps from the k-mesh to the true extrema, and the spin–orbit shift", "in choosing the cells, any more or less N than a stoichiometric face has was priced at whichever end of the semiconductor's range of chemical potentials favours it least", "the search could add or remove outer atoms, so the element that meets the contact needn't be the one that usually ends this face"], "caution": "Some of these results are doubtful; see the notes after them.", "electron_barrier_eV": 1.01, "hole_barrier_eV": 2.14, "hse06_band_gap_eV": 3.15, "interface_energy_J_per_m2": 0.27, "interface_energy_with_no_reservoir_J_per_m2": 1.15, "values_are": "means over the cells", "cells_without_a_result": 0, "barrier_standard_error_eV": 0.27, "barrier_standard_error_is": "from the 0.27 eV by which such a contact's cells usually scatter", "chemical_potentials_against_the_elements_eV": {"Ga": -0.65, "N": -0.65, "Sc": -0.88, "Au": -0.88}, "cells": [{"contact_face": "(111)", "contact_strains_percent": [1.8, 1.8], "area_angstrom2": 61.6, "formula": "Au18Ga60N65Sc22", "electron_barrier_eV": 1.01, "hole_barrier_eV": 2.14, "interface_energy_J_per_m2": 0.27, "rough_electron_barrier_at_the_opposite_face_eV": 0.65, "depth_of_the_deepest_atom_whose_bonding_differs_from_the_bulks_angstrom": 5.2, "k_mesh": [4, 4, 1], "largest_force_eV_per_angstrom": 0.056, "relaxation_settled": true, "thickest_mixed_layer_angstrom": 3.4, "contact_atoms": 40, "contact_atoms_over_3.6_angstrom_from_the_semiconductors": 22, "structure_from_the_learned_potential": {"lattice_angstrom": [[-1.594, 8.284, 0.0], [-6.377, -5.523, 0.0], [-0.855, -4.122, 36.445]], "species": ["Au", "Au", "Au", "Sc", "Au", "Au", "Au", "Sc", "N", "Sc", "Sc", "Sc", "N", "N", "N", "N", "N", "N", "Sc", "N", "Ga", "Ga", "Ga", "Ga", "Ga", "Ga", "N", "N", "N", "N", "N", "N", "N", "Ga", "Ga", "Ga", "Ga", "Ga", "Ga", "Ga", "N", "N", "N", "N", "N", "N", "N", "Ga", "Ga", "Ga", "Ga", "Ga", "Ga", "Ga", "N", "N", "N", "N", "N", "N", "N", "Ga", "Ga", "Ga", "Ga", "Ga", "Ga", "Ga", "N", "N", "N", "N", "N", "N", "N", "Ga", "Ga", "Ga", "Ga", "Ga", "Ga", "Ga", "N", "N", "N", "N", "N", "N", "N", "Ga", "Ga", "Ga", "Ga", "Ga", "Ga", "Ga", "N", "N", "N", "N", "N", "N", "N", "Ga", "Ga", "Ga", "Ga", "Ga", "Ga", "Ga", "Ga", "N", "N", "Ga", "N", "Ga", "N", "N", "N", "N", "Ga", "Ga", "Ga", "Ga", "Ga", "N", "Ga", "N", "N", "Ga", "N", "N", "N", "N", "Ga", "Sc", "Ga", "Sc", "Sc", "N", "Sc", "Au", "Au", "Au", "Sc", "Sc", "Sc", "Au", "Au", "Au", "Sc", "Sc", "Sc", "Au", "Au", "Au", "Sc", "Sc", "Sc", "Au", "Au", "Au", "Sc", "Sc", "Sc"], "cartesian_positions_angstrom": [[-5.237, -2.884, -15.504], [-2.27, 6.624, -14.972], [-3.574, 1.848, -14.93], [-4.416, 4.394, -13.786], [-5.788, -0.055, -14.498], [-2.914, -1.071, -13.332], [-1.872, 2.93, -12.976], [-8.293, 3.238, -12.993], [-6.446, 3.97, -13.602], [-5.378, -2.353, -12.72], [-1.536, 5.65, -12.393], [-4.573, 0.99, -12.139], [-2.974, 5.559, -10.846], [-7.998, 2.764, -10.889], [-4.758, 2.595, -10.839], [-3.255, 0.044, -10.724], [-6.343, 0.03, -10.869], [-4.878, -2.699, -10.748], [-4.725, 4.587, -10.236], [-1.579, 2.762, -10.584], [-1.617, -0.892, -10.16], [-6.39, -3.706, -10.05], [-6.43, 1.886, -10.094], [-4.8, -0.928, -9.997], [-1.536, 4.556, -9.938], [-3.136, 1.862, -9.965], [-1.602, -0.917, -8.183], [-4.768, 4.602, -8.127], [-6.386, 1.847, -8.156], [-6.368, -3.704, -8.111], [-4.795, -0.917, -8.088], [-1.571, 4.614, -8.048], [-3.188, 1.846, -8.054], [-4.77, -2.78, -7.46], [-3.2, 5.539, -7.462], [-0.015, -0.015, -7.468], [-4.793, 2.779, -7.454], [-3.178, -0.008, -7.455], [-6.363, 0.028, -7.426], [-1.574, 2.752, -7.426], [-4.784, -2.762, -5.519], [-6.37, 0.01, -5.502], [-3.184, -0.006, -5.518], [-4.788, 2.76, -5.516], [-0.003, -0.006, -5.527], [-1.59, 2.761, -5.499], [-3.186, 5.528, -5.521], [-6.372, -3.685, -4.861], [-1.593, 4.607, -4.861], [-4.778, -0.923, -4.861], [-6.378, 1.848, -4.856], [-1.593, -0.921, -4.859], [-3.191, 1.839, -4.864], [-4.781, 4.604, -4.867], [-6.377, -3.682, -2.917], [-1.594, 4.602, -2.917], [-4.783, -0.92, -2.917], [-6.377, 1.841, -2.917], [-1.594, -0.92, -2.917], [-3.188, 1.841, -2.917], [-4.783, 4.602, -2.917], [-4.783, -2.761, -2.277], [-6.377, 0.0, -2.277], [-3.188, 0.0, -2.277], [-4.783, 2.761, -2.277], [0.0, 0.0, -2.277], [-1.594, 2.761, -2.277], [-3.188, 5.522, -2.277], [-4.783, -2.761, -0.32], [-6.377, 0.0, -0.32], [-3.188, 0.0, -0.32], [-4.783, 2.761, -0.32], [0.0, 0.0, -0.32], [-1.594, 2.761, -0.32], [-3.188, 5.522, -0.32], [-6.377, -3.682, 0.32], [-1.594, 4.602, 0.32], [-4.783, -0.92, 0.32], [-6.377, 1.841, 0.32], [-1.594, -0.92, 0.32], [-3.188, 1.841, 0.32], [-4.783, 4.602, 0.32], [-6.377, -3.682, 2.277], [-1.594, 4.602, 2.277], [-4.783, -0.92, 2.277], [-6.377, 1.841, 2.277], [-1.594, -0.92, 2.277], [-3.188, 1.841, 2.277], [-4.783, 4.602, 2.277], [-4.783, -2.761, 2.917], [-6.377, 0.0, 2.917], [-3.188, 0.0, 2.917], [-4.783, 2.761, 2.917], [0.0, 0.0, 2.917], [-1.594, 2.761, 2.917], [-3.188, 5.522, 2.917], [-4.75, -2.732, 4.843], [-6.407, -0.012, 4.894], [-3.2, 0.025, 4.903], [-4.778, 2.752, 4.891], [-0.015, -0.017, 4.866], [-1.581, 2.746, 4.889], [-3.182, 5.513, 4.891], [-6.342, -3.683, 5.542], [-1.613, 4.566, 5.553], [-4.799, -0.892, 5.495], [-6.382, 1.833, 5.48], [-1.622, -0.929, 5.49], [-3.17, 1.863, 5.565], [-4.774, 4.595, 5.49], [-3.292, 5.546, 8.161], [-1.7, 4.547, 7.535], [-3.232, 1.88, 7.553], [-0.058, 0.136, 7.8], [-4.879, 4.624, 7.471], [-5.052, -2.878, 7.663], [-4.898, -0.936, 7.507], [-6.451, 1.861, 7.461], [-1.655, -0.879, 7.497], [-6.401, -3.738, 8.755], [-4.882, 2.798, 8.151], [-6.523, 0.019, 8.119], [-3.288, 0.022, 8.142], [-1.719, 2.796, 8.434], [-1.94, -0.906, 10.802], [-5.025, 2.837, 10.1], [-6.454, -3.714, 10.7], [-6.684, 0.096, 10.032], [-3.338, 0.125, 10.081], [-6.467, 1.806, 10.914], [-1.735, 2.895, 10.435], [-0.2, -0.094, 11.204], [-3.384, 5.587, 10.108], [-4.862, -2.778, 11.35], [-4.794, 4.536, 10.97], [-5.049, -0.738, 10.883], [-1.802, 4.74, 11.052], [-3.418, 1.98, 11.128], [-2.098, 7.157, 13.095], [-2.539, -0.917, 12.786], [-3.996, -2.324, 13.236], [-3.37, 4.152, 13.302], [-5.657, 0.626, 13.265], [-0.159, 1.624, 13.847], [-3.001, 0.476, 14.222], [-0.868, 4.273, 14.571], [-5.538, 3.056, 14.545], [-1.223, 6.928, 15.741], [-4.688, -2.086, 15.928], [-3.029, 2.626, 15.968], [-5.157, 0.579, 16.812], [-0.328, 1.517, 16.468], [-3.598, 5.266, 16.465], [-2.471, -0.279, 17.018], [-5.7, 3.383, 17.481], [-0.963, 4.282, 17.517], [-1.63, 7.092, 18.414], [-2.955, 2.378, 18.669], [-4.462, -2.109, 18.681], [-4.922, 0.49, 19.8], [-0.253, 1.667, 19.163], [-3.509, 5.084, 19.672], [-2.365, -0.36, 20.892], [-5.709, 3.272, 20.458], [-0.817, 4.054, 20.926]]}, "structure_relaxed_in_r2scan": {"lattice_angstrom": [[-1.594, 8.284, 0.0], [-6.377, -5.523, 0.0], [-1.034, -4.177, 36.405]], "species": ["Au", "Au", "Au", "Sc", "Au", "Au", "Au", "Sc", "N", "Sc", "Sc", "Sc", "N", "N", "N", "N", "N", "N", "Sc", "N", "Ga", "Ga", "Ga", "Ga", "Ga", "Ga", "N", "N", "N", "N", "N", "N", "N", "Ga", "Ga", "Ga", "Ga", "Ga", "Ga", "Ga", "N", "N", "N", "N", "N", "N", "N", "Ga", "Ga", "Ga", "Ga", "Ga", "Ga", "Ga", "N", "N", "N", "N", "N", "N", "N", "Ga", "Ga", "Ga", "Ga", "Ga", "Ga", "Ga", "N", "N", "N", "N", "N", "N", "N", "Ga", "Ga", "Ga", "Ga", "Ga", "Ga", "Ga", "N", "N", "N", "N", "N", "N", "N", "Ga", "Ga", "Ga", "Ga", "Ga", "Ga", "Ga", "N", "N", "N", "N", "N", "N", "N", "Ga", "Ga", "Ga", "Ga", "Ga", "Ga", "Ga", "Ga", "N", "N", "Ga", "N", "Ga", "N", "N", "N", "N", "Ga", "Ga", "Ga", "Ga", "Ga", "N", "Ga", "N", "N", "Ga", "N", "N", "N", "N", "Ga", "Sc", "Ga", "Sc", "Sc", "N", "Sc", "Au", "Au", "Au", "Sc", "Sc", "Sc", "Au", "Au", "Au", "Sc", "Sc", "Sc", "Au", "Au", "Au", "Sc", "Sc", "Sc", "Au", "Au", "Au", "Sc", "Sc", "Sc"], "cartesian_positions_angstrom": [[-4.964, -2.781, -15.548], [-2.141, 6.648, -14.941], [-3.585, 1.857, -14.946], [-4.322, 4.465, -13.792], [-5.753, -0.034, -14.456], [-2.844, -0.978, -13.381], [-1.813, 2.868, -12.977], [-8.199, 3.245, -12.983], [-6.347, 4.018, -13.622], [-5.334, -2.313, -12.76], [-1.481, 5.602, -12.414], [-4.468, 1.043, -12.193], [-2.978, 5.552, -10.853], [-7.982, 2.784, -10.875], [-4.763, 2.582, -10.795], [-3.252, 0.041, -10.702], [-6.364, 0.017, -10.821], [-4.882, -2.687, -10.765], [-4.732, 4.583, -10.264], [-1.622, 2.761, -10.554], [-1.611, -0.898, -10.197], [-6.407, -3.681, -10.076], [-6.428, 1.866, -10.097], [-4.807, -0.916, -10.016], [-1.556, 4.553, -9.94], [-3.15, 1.848, -9.932], [-1.603, -0.92, -8.18], [-4.773, 4.601, -8.131], [-6.391, 1.844, -8.135], [-6.37, -3.7, -8.106], [-4.798, -0.922, -8.083], [-1.579, 4.613, -8.033], [-3.199, 1.838, -8.015], [-4.775, -2.782, -7.472], [-3.203, 5.538, -7.473], [-0.02, -0.014, -7.48], [-4.802, 2.778, -7.457], [-3.182, -0.02, -7.462], [-6.368, 0.022, -7.434], [-1.578, 2.75, -7.436], [-4.785, -2.764, -5.514], [-6.373, 0.007, -5.495], [-3.186, -0.01, -5.509], [-4.792, 2.763, -5.505], [-0.006, -0.006, -5.522], [-1.591, 2.759, -5.493], [-3.191, 5.526, -5.515], [-6.374, -3.688, -4.869], [-1.596, 4.605, -4.87], [-4.781, -0.926, -4.868], [-6.382, 1.846, -4.863], [-1.595, -0.923, -4.865], [-3.193, 1.837, -4.874], [-4.784, 4.604, -4.871], [-6.377, -3.682, -2.917], [-1.594, 4.602, -2.917], [-4.783, -0.92, -2.917], [-6.377, 1.841, -2.917], [-1.594, -0.92, -2.917], [-3.188, 1.841, -2.917], [-4.783, 4.602, -2.917], [-4.783, -2.761, -2.277], [-6.377, 0.0, -2.277], [-3.188, 0.0, -2.277], [-4.783, 2.761, -2.277], [0.0, 0.0, -2.277], [-1.594, 2.761, -2.277], [-3.188, 5.522, -2.277], [-4.783, -2.761, -0.32], [-6.377, 0.0, -0.32], [-3.188, 0.0, -0.32], [-4.783, 2.761, -0.32], [0.0, 0.0, -0.32], [-1.594, 2.761, -0.32], [-3.188, 5.522, -0.32], [-6.377, -3.682, 0.32], [-1.594, 4.602, 0.32], [-4.783, -0.92, 0.32], [-6.377, 1.841, 0.32], [-1.594, -0.92, 0.32], [-3.188, 1.841, 0.32], [-4.783, 4.602, 0.32], [-6.377, -3.682, 2.277], [-1.594, 4.602, 2.277], [-4.783, -0.92, 2.277], [-6.377, 1.841, 2.277], [-1.594, -0.92, 2.277], [-3.188, 1.841, 2.277], [-4.783, 4.602, 2.277], [-4.783, -2.761, 2.917], [-6.377, 0.0, 2.917], [-3.188, 0.0, 2.917], [-4.783, 2.761, 2.917], [0.0, 0.0, 2.917], [-1.594, 2.761, 2.917], [-3.188, 5.522, 2.917], [-4.746, -2.734, 4.831], [-6.403, -0.013, 4.884], [-3.201, 0.024, 4.895], [-4.775, 2.754, 4.882], [-0.009, -0.034, 4.84], [-1.58, 2.75, 4.877], [-3.181, 5.513, 4.885], [-6.338, -3.696, 5.553], [-1.61, 4.566, 5.561], [-4.801, -0.901, 5.499], [-6.378, 1.83, 5.485], [-1.618, -0.927, 5.495], [-3.166, 1.868, 5.567], [-4.777, 4.599, 5.496], [-3.277, 5.568, 8.177], [-1.692, 4.566, 7.538], [-3.221, 1.897, 7.548], [-0.038, 0.205, 7.756], [-4.862, 4.64, 7.469], [-5.033, -2.866, 7.7], [-4.894, -0.927, 7.496], [-6.441, 1.872, 7.454], [-1.638, -0.856, 7.488], [-6.365, -3.717, 8.802], [-4.874, 2.807, 8.156], [-6.517, 0.036, 8.142], [-3.279, 0.036, 8.13], [-1.696, 2.808, 8.449], [-1.934, -0.868, 10.788], [-5.034, 2.85, 10.096], [-6.448, -3.682, 10.727], [-6.667, 0.095, 10.058], [-3.34, 0.142, 10.048], [-6.466, 1.822, 10.934], [-1.749, 2.921, 10.431], [-0.195, -0.069, 11.223], [-3.395, 5.607, 10.122], [-4.857, -2.745, 11.385], [-4.8, 4.534, 11.008], [-5.014, -0.716, 10.925], [-1.815, 4.764, 11.058], [-3.411, 1.988, 11.108], [-2.138, 7.234, 13.126], [-2.577, -0.77, 12.742], [-3.922, -2.265, 13.248], [-3.395, 4.178, 13.311], [-5.72, 0.7, 13.298], [-0.105, 1.707, 13.852], [-3.021, 0.624, 14.158], [-0.913, 4.335, 14.607], [-5.565, 3.121, 14.584], [-1.221, 6.98, 15.77], [-4.746, -1.912, 15.853], [-3.064, 2.657, 16.01], [-5.206, 0.682, 16.882], [-0.324, 1.603, 16.48], [-3.576, 5.326, 16.4], [-2.5, -0.208, 16.809], [-5.7, 3.499, 17.422], [-1.027, 4.316, 17.517], [-1.839, 7.287, 18.388], [-2.812, 2.2, 18.68], [-4.306, -1.989, 18.596], [-4.884, 0.479, 19.792], [-0.006, 1.827, 19.189], [-3.412, 5.067, 19.485], [-2.431, -0.502, 20.923], [-5.644, 3.295, 20.365], [-0.891, 4.093, 20.898]]}}], "notes_on_the_results": {"notes": ["in cell 1 the two interfaces together hold much more N than the semiconductor's formula gives, as the search could add and remove atoms; a real contact with less N to draw on could have another barrier", "in its cell the two crystals have mixed, so the interface isn't abrupt: the barrier there is that of the mixed layer found, and not of the contact's own crystal and face, and the interface energy includes the heat of that reaction, as far as this thin cell and short search let it go", "the search could add or remove atoms at the chemical potentials given, as if from a reservoir, and the interface energy includes what that gained; had the two crystals been their only source, with pure elements left over, the same cells would give 1.15 J/m², or less if those elements reacted in turn"]}, "run_times": ["structure search with the learned potential PET-MAD (165 atoms): 776 s on 16 vCPUs (AMD EPYC).", "r²SCAN relaxation in our DFT code (165 atoms): 348 s on 16 vCPUs (AMD EPYC).", "r²SCAN single point in our DFT code (165 atoms): 914 s on 16 vCPUs (AMD EPYC)."]}